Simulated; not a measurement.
{"formula": "Ca3SbBO3", "space_group": "P6_3/mmc", "property": "Bader charges", "method": {"name": "r²SCAN, with Bader's analysis of the density", "program": "our DFT code", "known_error": "In our tests on over 100 crystals, our DFT code's and VASP's mean charges of an element differed by 0.01 e in the median, and by about 0.3 e at most, in perchlorates, where our DFT code's match a calculation with all the electrons."}, "notes": ["A Bader charge is not an oxidation state: in a salt it's usually smaller, and in an alloy it also counts how the atoms share the space.", "Our own script averages the atoms' charges, and gives any maximum of the density on a bond between two like atoms of a non-metal or metalloid to those atoms.", "The values leave out spin–orbit coupling.", "The remaining notes are on the crystal's structure and ground state.", "The gap in r²SCAN is typically 20 to 30% too narrow, by our tests.", "With spin–orbit coupling a gap in r²SCAN is usually too narrow, so it needn't be nearer the real one than the gap without."], "values": {"mean_charges_e": {"Ca": 1.52, "Sb": -2.09, "B": 2.41, "O": -1.63}, "mean_basin_volumes_Å3": {"Ca": 13.6, "Sb": 57.5, "B": 1.6, "O": 15.2}}, "structure": {"cell": {"a": 5.132, "c": 12.781}, "sites": [["Ca", "2b", 0, 0, 0.25], ["Ca", "4f", "1/3", "2/3", 0.6135], ["Sb", "2a", 0, 0, 0], ["B", "2c", "1/3", "2/3", 0.25], ["O", "6h", 0.4879, 0.9758, 0.25]], "relaxed_in": "r²SCAN", "starting_structure": "a calculated one, made by putting other elements into a structure from the Materials Project or the Crystallography Open Database and relaxing it with the learned potential PET-OMat"}, "ground_state": {"method": "r²SCAN", "program": "our DFT code", "energy_above_hull_meV_per_atom": 0, "magnetic_order": "none"}, "run_times": {"this_property": ["Our DFT code, r²SCAN single point with Bader charges (16 atoms, 192 k-points): 24 s on 4 vCPUs (AMD EPYC)."]}}